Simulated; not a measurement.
{"material": "amorphous Sn₄₆Ga₃₅Zn₁₉ oxide", "nominal_atomic_percent": {"Ga": 13.28, "O": 62.05, "Sn": 17.46, "Zn": 7.21}, "how_its_cells_were_made": "The learned potential PET-MAD-S 1.6 cooled 6 melts of about 102 atoms (starting temperature 3200 to 3800 K) at 71 to 84 K/ps, with its pressure corrected to DFT's, to 45% of their starting temperature, and then to 300 K in a few ps. VASP, in r²SCAN+rVV10 without spin, then relaxed each glass's atoms and volume at 0 K. Springs kept the hot anions from pairing. So fast a quench leaves more disorder than a real glass has, and the composition may really crystallise or unmix.", "cell": "Number 4 of 6. One cell's values scatter about the glass's.", "atoms_in_the_cell": {"Ga": 12, "O": 60, "Sn": 17, "Zn": 8}, "structure": {"method": "A learned potential's quench, last relaxed in r²SCAN+rVV10 by our DFT code.", "cubic_cell_side_angstrom": 10.588, "positions_angstrom": {"Ga": [[4.88, 8.79, 2.7], [7.09, 10.58, 8.52], [9.5, 7.93, 8.24], [8.24, 5.75, 2.28], [2.16, 10.09, 0.92], [7.54, 8.64, 0.38], [7.83, 5.58, 9.14], [1.24, 6.57, 3.64], [1.09, 9.0, 5.75], [2.1, 6.4, 0.28], [5.56, 2.87, 9.83], [3.83, 1.01, 8.85]], "O": [[0.73, 4.67, 6.66], [9.08, 8.1, 10.02], [2.91, 2.49, 7.91], [0.21, 10.06, 1.11], [1.64, 8.28, 0.13], [8.4, 6.64, 7.62], [8.7, 10.45, 2.89], [3.87, 2.14, 10.39], [7.32, 8.89, 4.84], [8.92, 6.5, 4.03], [3.57, 5.21, 6.61], [1.25, 4.66, 3.84], [1.48, 7.21, 5.38], [8.45, 7.88, 1.85], [6.54, 2.72, 0.78], [9.37, 4.62, 9.39], [6.23, 10.1, 2.34], [8.36, 1.41, 8.12], [2.45, 9.94, 4.96], [1.77, 1.13, 2.2], [3.43, 9.83, 2.29], [7.56, 10.42, 10.38], [5.87, 9.24, 7.53], [0.26, 6.13, 0.67], [0.67, 7.69, 7.9], [9.33, 1.95, 1.07], [7.39, 5.77, 0.48], [0.8, 10.18, 7.23], [4.35, 4.57, 4.05], [5.83, 8.32, 0.01], [6.93, 4.94, 3.36], [2.56, 6.38, 2.33], [4.0, 2.44, 2.76], [10.0, 9.53, 5.18], [8.77, 3.82, 5.86], [0.7, 2.87, 9.72], [10.21, 1.85, 4.14], [1.94, 4.17, 0.9], [0.28, 8.03, 2.99], [2.82, 10.34, 9.82], [6.98, 3.98, 8.41], [5.74, 1.31, 8.71], [2.34, 2.25, 5.04], [8.54, 9.45, 7.67], [7.77, 0.99, 5.74], [6.05, 6.42, 8.84], [3.49, 0.1, 7.29], [3.77, 6.85, 10.27], [4.62, 8.2, 4.53], [4.69, 4.61, 1.37], [3.31, 7.96, 7.46], [5.53, 7.12, 2.4], [0.04, 2.09, 6.76], [4.9, 0.37, 4.79], [1.89, 5.42, 9.09], [5.64, 3.36, 6.25], [6.99, 1.95, 3.19], [9.43, 4.39, 2.16], [6.26, 6.19, 5.98], [4.55, 4.3, 9.21]], "Sn": [[5.37, 5.07, 7.49], [2.63, 3.56, 9.59], [10.42, 8.06, 0.96], [10.39, 0.97, 2.42], [9.54, 0.36, 6.69], [7.42, 2.7, 6.86], [0.25, 3.4, 5.15], [4.22, 9.36, 6.08], [10.34, 4.07, 0.48], [5.77, 3.48, 2.68], [3.14, 0.84, 3.68], [8.98, 8.48, 3.78], [1.94, 6.22, 7.21], [2.96, 4.36, 2.6], [7.52, 1.08, 1.36], [5.43, 6.32, 0.54], [6.82, 0.18, 4.19]], "Zn": [[3.72, 3.45, 5.69], [1.94, 9.08, 8.66], [10.44, 3.62, 8.1], [1.93, 1.24, 6.77], [4.77, 8.04, 8.9], [7.88, 5.37, 5.2], [7.08, 7.9, 6.66], [5.23, 6.32, 4.24]]}}, "density": {"method": "The volume that VASP's r²SCAN+rVV10 gave after the learned potential's quench.", "known_error": "It was 4% from the measured density (root mean square) in 45 oxide glasses and dense films.", "g_per_cm3": 6.07}, "thermal_conductivity": {"method": "Calculated by the harmonic theory of Allen and Feldman, in r²SCAN+rVV10 without spin, by our plane-wave PAW DFT code. That relaxed the cell's atoms again at its volume, to 0.003 eV/Å, and found its force constants by perturbation theory, at 500 eV and Γ. They were interpolated to 4×4×4 wavevectors, with the long-ranged forces of the Born charges. A mode's diffusivity sums its couplings to the others by the heat flux, and we gave that sum's delta function a Gaussian's standard deviation of 1.1 meV, which is four spacings of the lower half of the modes. The modes have Bose–Einstein statistics, and the structure is frozen at every temperature. Anharmonicity, the long free paths of sound waves, any electrons' heat and a film's interfaces are left out.", "known_error": "It usually reads low, and it failed its check on films. For about 55 bulk oxide glasses at room temperature, it gave a median 0.8 of the measured value, and 0.65 to 1.1 for eight in ten. About a quarter of those were measured as diffusivities, which we multiplied by our own heat capacities. For 19 oxide and nitride films the median was 0.8 too, but that range was 0.5 to 1.6, and it predicted the changes between one laboratory's films no better than assuming none. In–Zn and In–Ga–Zn oxides read 0.45 to 0.75, and no oxide of Hf or Zr could be checked. Other temperatures are nearly unchecked, and the cold values can be much lower still, as Si₃N₄'s was at 100 K.", "at_300_k_w_per_m_k": 0.857, "along_x_y_and_z_at_300_k_w_per_m_k": [0.922, 0.83, 0.819], "by_temperature_w_per_m_k": {"100 K": 0.459, "150 K": 0.619, "200 K": 0.729, "250 K": 0.804, "300 K": 0.857, "400 K": 0.921, "500 K": 0.956, "600 K": 0.977}}, "dielectric_response": {"method": "Perturbation theory in r²SCAN+rVV10 by our DFT code, on a shifted 2×2×2 mesh, with the ions' part from the harmonic modes at Γ. One soft mode can dominate that part in a cell.", "known_error": "These weren't themselves checked against measurements. In 356 oxide cells both constants were a median 2% above those of a method in VASP, whose static constant erred by about 25% against measured oxides. That one was 1.6 to 1.8 times too high for five of nine films with much La or Zr, and only 0.4 to 0.6 of the four highest measured constants, those of Nb₂O₅, SrTa₂O₆, LaLuO₃ and a bismuth borate.", "electronic_dielectric_constant": 4.07, "static_dielectric_constant": 13.8, "mean_born_charges_e": {"Ga": 3.05, "O": -2.05, "Sn": 4.03, "Zn": 2.23}}, "run_times": ["r²SCAN+rVV10 relaxation, perturbation theory with a field and Allen–Feldman sums in our DFT code (97 atoms): 681 s on 16 vCPUs (AMD EPYC)."]}